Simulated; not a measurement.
{"formula": "ThNiCd", "space_group": "Cmcm", "property": "Bader charges", "method": {"name": "r²SCAN, with Bader's analysis of the density", "program": "our DFT code", "known_error": "In our tests on over 100 crystals, our DFT code's and VASP's mean charges of an element differed by 0.01 e in the median, and by about 0.3 e at most, in perchlorates, where our DFT code's match a calculation with all the electrons."}, "notes": ["A Bader charge is not an oxidation state: in a salt it's usually smaller, and in an alloy it also counts how the atoms share the space.", "Our own script averages the atoms' charges, and gives any maximum of the density on a bond between two like atoms of a non-metal or metalloid to those atoms.", "Electrons between the atoms, as in an electride, count as an atom's unless the density has a maximum there.", "The values leave out spin–orbit coupling."], "structure": {"cell": {"a": 3.65, "b": 17.054, "c": 4.196}, "sites": [["Th", "4c", 0, 0.0893, 0.25], ["Ni", "4c", 0, 0.4525, 0.25], ["Cd", "4c", 0, 0.2909, 0.25]], "relaxed_in": "r²SCAN", "starting_structure": "a calculated one from the Open Quantum Materials Database"}, "values": {"mean_charges_e": {"Th": 1.45, "Ni": -1.08, "Cd": -0.36}, "mean_basin_volumes_Å3": {"Th": 23.5, "Ni": 17.1, "Cd": 24.7}}, "ground_state": {"method": "r²SCAN", "program": "our DFT code", "energy_above_hull_meV_per_atom": 0, "magnetic_order": "none"}, "run_times": {"this_property": ["Our DFT code, r²SCAN single point with Bader charges (6 atoms, 720 k-points): 40 s on 4 vCPUs (Intel Xeon)."]}}